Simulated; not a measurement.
{"formula": "CaPdSeO6", "space_group": "P312", "property": "elastic stiffness", "method": {"name": "r²SCAN, from the stresses under strains of about 1% with the atoms relaxed, at 0 K", "program": "dft", "known_error": "In our tests of r²SCAN on semiconductors and insulators without moments, the bulk modulus was typically 6% from the measured one (167 crystals), and the shear modulus 4%, mostly too high (57)."}, "notes": ["The constants are the independent ones, in Voigt's notation, with x along a and y in the plane of a and b.", "The first three moduli are a polycrystal's, as Hill's means of Reuss's and Voigt's bounds, and they give the sound speeds and the Debye temperature. The hydrostatic bulk modulus is a single crystal's, in the limit of zero pressure. The minimum conductivity is Cahill's estimate of what vibrations alone would carry in the same solid fully disordered, at high temperature, and isn't the crystal's.", "An elastically stable crystal can still have unstable vibrations.", "The remaining notes are on the crystal's structure and ground state.", "In our tests on compounds of Rh, Ir, Pd, Pt or Au with oxygen or a halogen, the gap in r²SCAN was typically 30 to 50% narrower than HSE06's, which may itself be too wide."], "structure": {"cell": {"a": 4.998, "c": 5.026}, "sites": [["Ca", "1a", 0, 0, 0], ["Pd", "1d", "1/3", "2/3", 0.5], ["Se", "1f", "2/3", "1/3", 0.5], ["O", "6l", 0.3812, 0.0272, 0.7058]], "relaxed_in": "r²SCAN", "starting_structure": "a calculated one from the Alexandria database"}, "values": {"bulk_modulus_GPa": 121, "shear_modulus_GPa": 60.1, "young_modulus_GPa": 155, "poisson_ratio": 0.29, "elastically_stable": true, "elastic_constants_GPa": {"C11": 272, "C12": 124, "C13": 65.0, "C33": 135, "C44": 49.7, "C15": -12.0}, "density_g_per_cm3": 4.91, "hydrostatic_bulk_modulus_GPa": 111, "bulk_modulus_bounds_GPa": [111, 132], "shear_modulus_bounds_GPa": [57.1, 63.1], "universal_anisotropy_index": 0.71, "bulk_over_shear_modulus": 2.02, "young_moduli_along_x_y_z_GPa": [200, 200, 113], "linear_compressibilities_along_x_y_z_per_TPa": [1.55, 1.55, 5.92], "longitudinal_sound_speed_km_per_s": 6.41, "transverse_sound_speed_km_per_s": 3.5, "mean_sound_speed_km_per_s": 3.9, "debye_temperature_K": 506, "minimum_lattice_thermal_conductivity_W_per_m_K": 1.4}, "ground_state": {"method": "r²SCAN", "program": "dft", "energy_above_hull_meV_per_atom": 60, "magnetic_order": "none"}, "run_times": {"this_property": ["r²SCAN relaxation in a fixed cell for the elastic constants, 4 runs (9 atoms, 6×6×6 k-mesh, 5 steps): 13 to 17 s each on 16 vCPUs (AMD EPYC), summing to 63 s.", "r²SCAN relaxation in a fixed cell for the elastic constants (9 atoms, 6×6×6 k-mesh, 1 step): 12 s on 4 vCPUs (AMD EPYC).", "Together these used 18 vCPU-minutes."]}}